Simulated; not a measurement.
{"formula": "Mg8NiSn2", "space_group": "Immm", "property": "Mössbauer parameters", "of": {"nucleus": "119Sn"}, "method": {"name": "r²SCAN", "program": "dft", "known_error": "In our tests its isomer shifts missed 27 measured ones by 0.12 mm/s on average, and its splittings were typically a quarter off, and too large for tin(II)."}, "notes": ["The parameters are for atoms at rest. Velocities are for the γ ray of 23.87 keV. The splitting has the sign of eQVzz, for the excited level's tabulated quadrupole moment Q of −132 mb (Stone, IAEA, INDC(NDS)-0833, 2021).", "The isomer shift is against CaSnO₃ or SnO₂, from the density at the nucleus by a straight line that is fitted to the measured shifts of 27 sites. How well it ranks similar crystals hasn't been tested.", "Spin–orbit coupling is left out, which can move the gradients at and beside Sn. In our tests it moved some heavy elements' by next to nothing, and Bi's in Bi₂Se₃ by over half."], "structure": {"cell": {"a": 4.852, "b": 6.641, "c": 14.406}, "sites": [["Mg", "4g", 0, 0.2238, 0], ["Mg", "4i", 0, 0, 0.1833], ["Mg", "8l", 0, 0.2477, 0.3711], ["Ni", "2b", 0, 0.5, 0.5], ["Sn", "4j", 0.5, 0, 0.3204]], "relaxed_in": "r²SCAN", "starting_structure": "a calculated one from the Alexandria database"}, "values": {"sites": {"Sn": {"isomer_shift_mm_per_s": 1.98, "quadrupole_splitting_mm_per_s": -0.11}}}, "ground_state": {"method": "r²SCAN", "program": "dft", "energy_above_hull_meV_per_atom": 71, "magnetic_order": "none"}, "notes_on_the_results": {"notes": ["At Sn, a coarser mesh of k-points changes the quadrupole splitting by 0.03 mm/s.", "So its gradient, in 10²¹ V/m², isn't given as a value: Vzz = +1.37 along b (towards a neighbouring Mg) and η = 0.06.", "By Löwdin's projections, Sn's valence shell holds 1.79 s and 4.38 p electrons, of which the p orbital along the axis of Vzz holds 1.46 electrons, and the two across it 1.46 each on average. These counts move charge from anions to cations, so they compare only between sites with like neighbours, and to about 0.03 electron. In our tests an imbalance of under 0.2 electron followed the gradient poorly. In a few test crystals an s electron was worth about +3.6 mm/s of shift, and a p electron −0.4.", "The remaining notes are on the crystal's structure and ground state.", "The crystal's relaxation began in space group C2/m with 11 atoms in the primitive cell, and ended within 0.03 Å of the higher symmetry of space group Immm."]}, "run_times": {"this_property": ["r²SCAN single point with electric field gradients, 2 runs (11 atoms): 16 s (384 k-points) and 24 s (960 k-points) on 16 vCPUs (AMD EPYC).", "r²SCAN single point (11 atoms, 384 k-points): 16 s on 16 vCPUs (AMD EPYC).", "Together these used 15 vCPU-minutes."]}}